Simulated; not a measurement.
{"formula": "Zr2CrNiIr2Al2", "space_group": "P-4m2", "property": "magnetic moments under pressure", "method": {"name": "r²SCAN, from cells of slightly less and more volume with the shape and atoms relaxed, at 0 K", "program": "dft", "known_error": "In our tests of r²SCAN on three strongly magnetic metals, the net moment's fall with pressure was within 12% of the measured one in two of them, but three times too small in YFe₂, and in 29 crystals whose d ln m/d ln V was 1 or more, another meta-GGA found no magnetic order in half, and typically differed by a factor of two in the rest."}, "notes": ["The values leave out spin–orbit coupling.", "The remaining notes are on the crystal's structure and ground state.", "r²SCAN puts the magnetic metals Cr, Fe and Co too low in energy beside many of their compounds, so one that has been made can seem unstable, most of all where that element is among its competing phases.", "r²SCAN can give a metal moments that are too large, or that the real one lacks, and can choose the wrong order."], "values": {"log_moment_slope_with_log_volume": 0.98, "hydrostatic_bulk_modulus_GPa": 176}, "structure": {"cell": {"a": 4.316, "c": 6.685}, "sites": [["Zr", "2g", 0, 0.5, 0.2558], ["Cr", "1a", 0, 0, 0], ["Ni", "1c", 0.5, 0.5, 0.5], ["Ir", "1b", 0.5, 0.5, 0], ["Ir", "1d", 0, 0, 0.5], ["Al", "2g", 0, 0.5, 0.7415]], "relaxed_in": "r²SCAN", "starting_structure": "a calculated one from the Open Quantum Materials Database"}, "ground_state": {"method": "r²SCAN", "program": "dft", "energy_above_hull_meV_per_atom": 62, "magnetic_order": "ferrimagnetic"}, "notes_on_the_results": {"notes": ["With 2% less and more volume (steps of 0.02 in ln V), and the shape and atoms relaxed, in the same magnetic order, the pressure changes by +3.66 and −3.37 GPa, which is a bulk modulus of 176 GPa. Each 1% of volume changes a by 0.32% and c by 0.37%.", "The integral of the spin density's size, which is 0.67 μB per atom, changes by −2.00% when squeezed and by +1.91% when stretched, so d ln m/d ln V is 0.98. The net moment changes by −0.002 and +0.003 μB per formula unit."]}, "run_times": {"this_property": ["r²SCAN relaxation in a fixed cell, 7 runs (8 atoms, 640 k-points, spin-polarised): from 13 s (1 step) to 35 s (3 steps) on 16 vCPUs (Intel Xeon), summing to 2.6 min."]}}